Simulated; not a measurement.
{"formula": "LaMg2TaN4", "space_group": "Pmn2_1", "property": "Seebeck coefficient against doping and temperature", "of": {"carriers": "electrons"}, "method": {"name": "Boltzmann equation at a constant relaxation time, on HSE06's bands with spin–orbit coupling, as our own script fitted them to its levels and r²SCAN's", "program": "The DFT code and BoltzTraP2 26.3.1", "known_error": "In our only tests with gaps over 1 eV in r²SCAN, on three oxides and TiCoSb, whose gaps reach 2.2 eV, it fell short of all 14 measured coefficients, typically by a third."}, "notes": ["BoltzTraP2 interpolated the bands from 216 k-points that symmetry leaves distinct, and misses further points near the edges by about 1 meV.", "Each mass is that of one parabolic band with as many electrons and the same conductivity or Seebeck coefficient.", "The values without an axis are for grains of all orientations side by side.", "While one sign of carrier conducts, the coefficient depends on how the relaxation time changes with energy, and not on its length. The second set of values has scattering in proportion to the density of states, which in doped crystals missed measurements by more, nearly always falling short, and sometimes had the wrong sign.", "Doping only moves the Fermi level in the static crystal's bands, which is crude at 10²¹ per cm³. Phonon drag and polarons are left out, and whether the crystal can be so doped or so heated isn't calculated.", "The remaining notes are on the crystal's structure and ground state.", "The gap in r²SCAN is typically 20 to 30% too narrow, by our tests."], "caution": "Some of these results are doubtful; see the notes after them.", "values": {"net_doping_per_cm3": [1e+18, 1e+19, 1e+20, 1e+21], "seebeck_coefficient_microvolt_per_K": {"300 K": [-411, -219, -71, null], "600 K": [-500, -304, -128, null], "900 K": [-554, -357, -173, -76]}, "seebeck_coefficient_with_scattering_by_density_of_states_microvolt_per_K": {"300 K": [-361, -177, -45, null], "600 K": [-451, -256, -89, null], "900 K": [-500, -304, -122, 33]}, "seebeck_coefficient_by_axis_microvolt_per_K": {"a": {"300 K": [-410, -218, -70, null], "600 K": [-498, -302, -126, null], "900 K": [-551, -354, -169, -55]}, "b": {"300 K": [-411, -220, -72, null], "600 K": [-500, -304, -127, null], "900 K": [-549, -352, -164, -21]}, "c": {"300 K": [-412, -221, -71, null], "600 K": [-502, -306, -131, null], "900 K": [-564, -368, -188, -121]}}, "conductivity_over_relaxation_time_1e18_per_ohm_m_s": {"300 K": [0.054, 0.54, 5.1, null], "600 K": [0.052, 0.52, 5.0, null], "900 K": [0.05, 0.49, 4.7, 29]}, "conductivity_over_relaxation_time_by_axis_1e18_per_ohm_m_s": {"a": {"300 K": [0.068, 0.67, 6.3, null], "600 K": [0.065, 0.65, 6.2, null], "900 K": [0.061, 0.61, 5.8, 32]}, "b": {"300 K": [0.048, 0.48, 4.6, null], "600 K": [0.047, 0.47, 4.5, null], "900 K": [0.044, 0.44, 4.2, 18]}, "c": {"300 K": [0.046, 0.46, 4.4, null], "600 K": [0.045, 0.45, 4.4, null], "900 K": [0.044, 0.44, 4.3, 37]}}, "fermi_level_above_the_conduction_band_bottom_eV": {"300 K": [-0.06, 0.01, 0.14, null], "600 K": [-0.17, -0.05, 0.13, null], "900 K": [-0.31, -0.12, 0.1, 0.47]}, "conductivity_mass_in_electron_masses": {"300 K": [0.52, 0.53, 0.55, null], "600 K": [0.54, 0.54, 0.56, null], "900 K": [0.57, 0.57, 0.59, 0.97]}, "seebeck_mass_in_electron_masses": {"300 K": [0.53, 0.53, 0.52, null], "600 K": [0.52, 0.52, 0.53, null], "900 K": [0.53, 0.53, 0.54, 0.88]}, "highest_power_factor_over_relaxation_time_1e10_W_per_m_K2_s": {"300 K": 3.0, "600 K": 8.2, "900 K": 17}, "doping_at_that_power_factor_per_cm3": {"300 K": 3e+19, "600 K": 9e+19, "900 K": 1e+21}, "seebeck_coefficient_at_that_power_factor_microvolt_per_K": {"300 K": -139, "600 K": -135, "900 K": -76}, "with_a_coefficient_of_at_least_100_microvolt_per_K": {"highest_power_factor_over_relaxation_time_1e10_W_per_m_K2_s": {"900 K": 15}, "doping_at_that_power_factor_per_cm3": {"900 K": 2e+20}, "seebeck_coefficient_at_that_power_factor_microvolt_per_K": {"900 K": -135}}, "gap_of_these_bands_eV": 3.42}, "structure": {"cell": {"a": 7.399, "b": 5.925, "c": 5.478}, "sites": [["La", "2a", 0, 0.1785, 0], ["Mg", "4b", 0.2493, 0.3316, 0.4849], ["Ta", "2a", 0, 0.8061, 0.4801], ["N", "2a", 0, 0.1348, 0.5342], ["N", "2a", 0, 0.7853, 0.1264], ["N", "4b", 0.2159, 0.6612, 0.6066]], "relaxed_in": "r²SCAN", "starting_structure": "a calculated one from the Alexandria database"}, "ground_state": {"method": "r²SCAN", "program": "dft", "energy_above_hull_meV_per_atom": 15, "magnetic_order": "none"}, "notes_on_the_results": {"notes": ["The bands are r²SCAN's, corrected by a fit to HSE06's own levels at 38 k-points. Near the edges the fit misses a point that is left out of it by about 4 meV, on average.", "The bands have a gap of 3.42 eV, against a gap of 2.76 eV in r²SCAN with spin–orbit coupling. HSE06 places f bands only roughly, so these results would be unreliable if the narrow f bands of La lay near a band edge, which this calculation doesn't tell.", "Within 0.3 eV of their bottom, the conduction bands have minima at Γ (one valley).", "A null Seebeck coefficient at one doping is where the Fermi level would lie over 0.5 eV beyond the gap, which wasn't calculated.", "The highest power factor is sought among the dopings of 10¹⁷ to 10²¹ per cm³ that give the coefficient the carriers' own sign, and leave the Fermi level within 0.5 eV of the gap. At 900 K it is still rising at one of those limits. At 900 K its coefficient is under 100 μV/K in size, so the carriers' own conduction of heat would leave a poor thermoelectric."]}, "run_times": {"this_property": ["r²SCAN+SOC single point with band energies, 6 runs (16 atoms, 36 k-points): from 9 s (bands at 4 k-points) to 1.9 min (bands at 92 k-points) on 16 vCPUs, summing to 3.9 min.", "Gaussian-process model of a hybrid's correction to the bands, 3 runs: 2 to 3 s each on 4 vCPUs (AMD EPYC), summing to 8 s.", "HSE06+SOC single point with band energies, 3 runs (16 atoms, 3×3×3 k-mesh, light settings): from 1.8 min (bands at 9 k-points) to 2.6 min (bands at 12 k-points) on 16 vCPUs (AMD EPYC), summing to 6.3 min.", "BoltzTraP2, band interpolation and Boltzmann transport (16 atoms, 24 bands, 216 irreducible k-points): 8 s on 4 vCPUs (AMD EPYC).", "BoltzTraP2, band interpolation and search for valleys (16 atoms, 24 bands, 216 irreducible k-points): 4 s on 4 vCPUs (AMD EPYC).", "Together these used 2.7 vCPU-hours."]}}